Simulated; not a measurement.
{"formula": "Cr4OF11", "space_group": "P1", "property": "magnetic ordering temperature, exchange couplings and magnons", "method": {"name": "r²SCAN+U (U = 1 eV on Cr) fit to collinear orders' energies, with a classical Monte Carlo", "program": "The DFT code and UppASD 6.0.2", "known_error": "On oxides and fluorides with a U it was mostly too low, and came within a quarter of the measured ordering temperature for 7 of 9 in our first test but only 1 of 11 in a second, where it gave 0.1 to 2 times the measured one, and it was far too high for a ferromagnetic iodide."}, "notes": ["These values belong to the calculated collinear order, which may well not be the real one, and another order would have others.", "The couplings are from the energies of collinear orders, with the relaxed crystal held. 23 runs were made, in cells of up to 32 atoms. The k-meshes have 54 to 96 points.", "The Curie–Weiss temperature is much rougher than an ordering temperature, and can have the wrong sign where couplings compete.", "A coupling's neighbours are the number of such pairs that an atom of its first site has, on average.", "With a U the couplings and magnons may still be too strong. Classical spins order too low, which can hide that in the temperature.", "An element's sites are numbered as they come in the structure.", "The remaining notes are on the crystal's structure and ground state.", "In our tests on five chlorides and bromides, the gap in r²SCAN with a U was up to 1.5 eV too narrow. We have tested no fluoride, whose gap may be several eV too narrow.", "r²SCAN+U can choose the wrong magnetic order, or give one to a crystal that really has none."], "caution": "Some of these results are doubtful; see the notes after them.", "structure": {"cell": {"a": 4.883, "b": 5.219, "c": 7.2, "alpha": 84.87, "beta": 90.08, "gamma": 89.17}, "sites": [["Cr", "1a", 0, 0, 0], ["Cr", "1a", 0.0088, 0.9868, 0.5024], ["Cr", "1a", 0.5084, 0.4866, 0.5024], ["Cr", "1a", 0.5254, 0.4747, 0.0004], ["O", "1a", 0.8239, 0.2988, 0.9364], ["F", "1a", 0.1407, 0.9884, 0.752], ["F", "1a", 0.1892, 0.3053, 0.437], ["F", "1a", 0.2029, 0.6772, 0.0607], ["F", "1a", 0.3241, 0.1704, 0.0697], ["F", "1a", 0.329, 0.8067, 0.4337], ["F", "1a", 0.3792, 0.4891, 0.7527], ["F", "1a", 0.6419, 0.4821, 0.2527], ["F", "1a", 0.6882, 0.1665, 0.5719], ["F", "1a", 0.698, 0.7987, 0.9368], ["F", "1a", 0.8278, 0.6684, 0.5668], ["F", "1a", 0.8755, 0.9841, 0.2521]], "relaxed_in": "r²SCAN+U (U = 1 eV on Cr)", "starting_structure": "a calculated one from the Alexandria database"}, "values": {"curie_temperature_K": null, "mean_field_temperature_K": null, "curie_weiss_temperature_K": 560, "model_keeps_the_order": true, "magnon_bandwidth_meV": null, "mean_spins_with_what_they_induce_μB": {"Cr1": 2.4, "Cr2": 2.7, "Cr3": 3.0, "Cr4": 2.7}, "chief_couplings": [{"pair": "Cr1–Cr4", "distance_Å": 3.37, "neighbours": 1, "J_meV": 318.0}, {"pair": "Cr1–Cr2", "distance_Å": 3.59, "neighbours": 1, "J_meV": 9.8}]}, "ground_state": {"method": "r²SCAN+U", "program": "dft", "energy_above_hull_meV_per_atom": 30, "magnetic_order": "ferromagnetic", "kind_of_order_is_decided_in_this_method": false}, "notes_on_the_results": {"notes": ["They are fitted to E = −Σ J e·e over pairs of unit vectors, so a positive J favours parallel spins. There are 8 couplings, out to 3.6 Å, which take in those of longer bonds. Of the couplings, 6 are too small to tell from none, and taken as none. The fit has no separate term for 3 bonds within that reach, the shortest at 3.60 Å, so their couplings are either missing or taken in by others. The fit misses the energies by 4.7 meV per spin, where those energies span 180 meV per spin. So large a misfit could hide weak couplings that matter, so the results are rough.", "All of one atom's couplings add up to: Cr1 +328, Cr2 +9.82, Cr3 0.00, Cr4 +318 meV.", "In the model this order is stable against every small turn, so no spiral, canting or other order lies lower.", "In a classical Monte Carlo (UppASD) it is disordered even at a twenty-fifth of the 1230 K of mean field, so no ordering temperature or magnons are given. Its couplings of over a twentieth of the strongest join the spins only into small groups.", "With the same couplings, quantum spins that all had one S would have mean-field and Curie–Weiss temperatures (S + 1)/S times as large as these classical ones. But the model's moments differ in size, and if the real spins do too, no such factor holds.", "The remaining notes are on the crystal's structure and ground state.", "The magnetic order is undecided, since the runs disagree on how the lowest states rank."]}, "run_times": {"this_property": ["r²SCAN+U single point, 23 runs (spin-polarised): from 18 s (16 atoms, 96 k-points) to 2.1 min (32 atoms, 4×4×4 k-mesh) on 16 vCPUs (Intel Xeon), summing to 19 min.", "UppASD, classical Heisenberg Monte Carlo temperature scan with the model's ground state and spin waves (4 spins and 2 couplings per cell, supercells of some thousands of spins): 6 s on 16 vCPUs (AMD EPYC).", "Together these used 5.0 vCPU-hours."]}}